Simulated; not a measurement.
{"formula": "Ca2(Se2O5)(SeO3)", "space_group": "P-1", "property": "point defect", "of": {"defect": "interstitial O"}, "method": {"name": "r²SCAN supercell at one k-point, searched from several starting structures in PBEsol, relaxed in VASP, given its energies by single points in our DFT code, corrected for its size, and set against HSE06's band edges", "program": "VASP 6.6.1 for the supercells' structures, with our DFT code for their energies, our DFT code for the band edges and the permittivity, and pydefect 0.10.1 for the correction", "known_error": "This sort of defect wasn't checked systematically, but donors' levels deeper than 0.1 eV were 0.4 eV from measured ones on average, and anion vacancies' 0.6 eV, and localised holes were up to 0.8 eV too deep; formation energies were 0.5 eV off for Schottky and Frenkel pairs, nearly all in halides, and a like calculation of neutral oxygen vacancies was 0.8 eV off. All those tests but the oxygen vacancies' had VASP's energies for the supercells, and not our DFT code's. The cells weren't relaxed again in our DFT code, which would usually change the energies only slightly."}, "notes": ["Charges from +2 to −2 were calculated, in a supercell of 78 atoms whose images lie 10.5 Å apart. There, at one mean-value k-point, away from Γ, VASP relaxed 18 defect structures with PBEsol, and then, with r²SCAN, the best at each charge that the defect held. A relaxation stops, often at its first step in the second functional, once it is predicted to gain under 4 meV more in the first or 8 meV in the second, and that gain is counted. One that runs out of steps may have up to 50 meV left. The size correction (after Kumagai and Oba) uses a static permittivity of 6.0 to 11.7 by axis.", "The remaining notes are on the crystal's structure and ground state.", "The gap in r²SCAN is typically 20 to 30% too narrow, by our tests."], "caution": "Some of these results are doubtful; see the notes after them.", "structure": {"cell": {"a": 5.521, "b": 8.255, "c": 8.725, "alpha": 92.8, "beta": 95.91, "gamma": 97.33}, "sites": [["Ca", "2i", 0.2079, 0.3392, 0.0381], ["Ca", "2i", 0.258, 0.5442, 0.6525], ["Se", "2i", 0.225, 0.1774, 0.4207], ["Se", "2i", 0.2734, 0.9435, 0.8177], ["Se", "2i", 0.3242, 0.6899, 0.2396], ["O", "2i", 0.0054, 0.0222, 0.3112], ["O", "2i", 0.0484, 0.3147, 0.4782], ["O", "2i", 0.0484, 0.5733, 0.1788], ["O", "2i", 0.1819, 0.7547, 0.8702], ["O", "2i", 0.2486, 0.0731, 0.9628], ["O", "2i", 0.3674, 0.2668, 0.2798], ["O", "2i", 0.4114, 0.6267, 0.4159], ["O", "2i", 0.4903, 0.4178, 0.86]], "relaxed_in": "r²SCAN", "starting_structure": "a calculated one from the Materials Project"}, "values": {"host_band_gap_eV": 4.92, "stable_charges": [0, -1, -2], "further_charges_may_be_stable": true, "transition_levels": [{"charges": "0/-1", "above_valence_band_eV": 2.73, "below_conduction_band_eV": 2.2}, {"charges": "-1/-2", "above_valence_band_eV": 2.79, "below_conduction_band_eV": 2.13, "kind": "hole localised at the defect"}], "formation_energy_with_fermi_level_at_valence_band_top_eV": {"+2": 1.21, "0": 1.04, "-1": 3.77, "-2": 6.56}, "formation_energy_with_fermi_level_in_mid_gap_eV": 1.04, "growth_for_these_energies": {"favours_the_defect": "most", "chemical_potentials_from_elements_at_0_K_eV": {"O": -1.1}, "in_equilibrium_with": ["O₂ gas at 1000 K and 1 bar"]}, "opposite_growth": {"chemical_potentials_from_elements_at_0_K_eV": {"O": -1.24}, "in_equilibrium_with": ["elemental Se", "solid CaSeO₃ from the Materials Project"], "adds_to_formation_energy_eV": 0.14}, "unpaired_electrons": {"0": 0, "-1": 1, "-2": 0}}, "ground_state": {"method": "r²SCAN", "program": "our DFT code", "energy_above_hull_meV_per_atom": 0, "magnetic_order": "none"}, "notes_on_the_results": {"notes": ["Aligned by the mean electrostatic potential, HSE06's valence-band top lies 0.60 eV below r²SCAN's, and its conduction-band bottom 0.40 eV above r²SCAN's, whose gap is 3.93 eV with the supercell's settings. Unless it is said below, a deep level stays put while those edges move, so its depth changes by that edge's shift.", "The formation energies and levels are from single points in our DFT code with r²SCAN, at the same k-point, on the structures that VASP relaxed: the perfect cell's and the defect's at charges of +2, +1, 0, −1 and −2, and also as the trapped hole distorts it. The elements' energies are our DFT code's too, as the chemical potentials are. The structures, the spins, the orbitals that decide which states count and the relaxation that follows a capture are VASP's. So are r²SCAN's own gap and band edges above, and the energy by which the perfect crystal traps a carrier, which therefore compares only roughly with the energies here.", "At the level (−1/−2) the hole is localised on and around one Se (one with 3 O neighbours). Its energy is taken from the orbital that it empties, in the distorted cell with that orbital filled, since r²SCAN would spread it out, and moves with the valence-band top from r²SCAN to HSE06. In our tests holes that spread this far over their neighbours came out 0.2 to 0.3 eV too deep in a cell of the usual size. No positive state was found to be stable in the gap (though the crossing (+2/0) lies only 0.08 eV inside the valence band).", "At a charge of −2, it has 1 Se at 1.67 Å, and one O atom has moved 1.5 Å away from it. At a charge of 0, it has 1 Se at 1.60 Å. At a charge of −1 the defect has the localised hole. 29% of its orbital is on one Se, with 63% in all on four O nearby. The Se's 3 bonds to O, of 1.67 to 1.74 Å, shorten by between 0.03 and 0.07 Å. The Se moves 0.19 Å relative to those neighbours.", "At a charge of +2 it or the atoms near it can rearrange, but the best such structure that was found misses being stable by 0.17 eV where it comes nearest: it has 2 O at 1.44 Å, and one O atom has moved 0.8 Å away from it.", "From its element at 0 K, whatever else that would form, it costs 1.10 eV less.", "The following capture's numbers are only for information, and aren't settled, since the carrier is loosely trapped, and in GaN such a one's emission came out 0.8 eV too low. At a charge of −1 the defect can capture an electron from the conduction-band bottom, which frees 2.13 eV. The atoms then move, by 4.3 amu^½ Å in mass-weighted distance, and give 1.20 eV to phonons, so the emission peaks at 0.94 eV. Of that relaxation, 0.35 eV is the correction for the cell's size, mostly for the ions' polarisation beyond it. The motion and its forces are only those within the cell. By the forces that set off that motion, the phonons' mean energy is 69 meV, and so the Huang–Rhys factor is 17. That makes the band 0.68 eV wide at half its height in the cold, and 0.73 eV at 300 K. The two states' parabolas cross 0.18 eV up, which is the classical barrier to capture without light. Any error in HSE06's gap passes into these energies.", "At a charge of +1, r²SCAN's own state would be stable. It is left out, since this method can't put a further hole's energy on the same footing as the trapped first one's, so the defect may well turn positive.", "These further numbers aren't settled. A state at a charge of +1 isn't counted, since this method can't put a further, loosely held hole on the same footing as the trapped first one. If it is counted, then by r²SCAN's own states, at +2, +1, 0, −1 and −2, without the trapped one, (+1/0) lies 0.51 eV above the valence-band top.", "By this method a hole also traps itself in the perfect crystal, by 0.82 eV, so no more than the rest of its depth binds it to the defect.", "O₂ is taken as no richer than at 1000 K and 1 bar, and all else is at 0 K. With the Fermi level less than 1.65 eV below the conduction-band bottom its energy is below zero, so it would form until it had pushed the Fermi level back.", "The charge −1 is stable by only 0.03 eV, which is within this method's error, so it may not be stable at all. Only its likeliest places were calculated, so a lower one may have been missed. Only the nearest neighbours are listed, so longer bonds may be left out. HSE06 often makes so wide a gap too narrow, by a few tenths of an eV or, in the widest, by over 2 eV, so levels may lie further from one edge or both than is given, and one just inside the true gap may be missed. The edges' error also passes into the formation energies of charged states, and of those with a shallow or localised carrier."]}, "run_times": {"this_property": ["Our DFT code, r²SCAN single point (26 atoms, 24 k-points): 18 s on 4 vCPUs (AMD EPYC).", "Our DFT code, HSE06 single point with band energies (26 atoms, 18 k-points, bands at 2 k-points): 3.3 min on 16 vCPUs (AMD EPYC).", "Our DFT code, r²SCAN single point with band energies (26 atoms, 64 k-points, bands at 4 k-points): 13 s on 16 vCPUs (AMD EPYC).", "Our DFT code, r²SCAN DFPT Γ-point phonons, permittivity and Born charges with their ground state (26 atoms, 24 k-points, further k-points of its own for the field's response): 90 s on 16 vCPUs (AMD EPYC).", "pydefect, finite-size charge corrections, 27 runs: 2 to 5 s each on 4 vCPUs, summing to 70 s.", "Our DFT code, r²SCAN single point, 7 runs (1 k-point): from 25 s to 83 s (both of those: 79 atoms, charged cell) on 4 vCPUs (Intel Xeon), summing to 6.9 min.", "Our DFT code, r²SCAN single point with band energies (26 atoms, 64 k-points, bands at 13 k-points): 1.8 min on 4 vCPUs (Intel Xeon).", "Its runs, timed or not, include those on the perfect crystal, and any on an element, but not those behind its hull of competing phases."]}}